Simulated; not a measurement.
{"series": "the dangling bond left at site 160 in a stack of Si₃N₄ on the polar faces of Al₀.₂₅Ga₀.₇₅N, and in stacks of the same bonding, by the channel's share of Al", "what_changes": "the channel's share of Al", "about": "These values are gathered from the members' own records, and the series may have further members that aren't given here. A pair of members is compared in the methods that have both. The methods disagree on it if two put it in opposite orders, each by more than any stated margin, and it's otherwise too close to tell if one is within that margin. Signs are counted likewise. A percentage is null where the mean size is within the margin. Agreement between methods doesn't show that they're right.", "quantities": [{"quantity": "the level +1/0, in eV over the valence edge that each member names", "methods_and_checks": ["Plane-wave PAW DFT, with waves that fade out about a cutoff of 510 eV and end at 561, the one k-point (¼, ¼, ¼) and 0.01 eV of Gaussian smearing. The meta-GGA r²SCAN and the screened hybrid HSE06 each relaxed all the atoms, at a fixed lattice. Each cell is a periodic stack of 200 to 350 atoms or so, and a charge's images are corrected for in a model of layered dielectrics. Each charge has the lowest form that a search found near that site with the charge kept at the defect. Where a level lies outside the stack's gap, one of its charges is only metastable, and may lie several eV over a form that gives its carrier to the bands. A layer's band edges are calculated apart, in the same functional on a k-mesh, and lined up by the potential at its inner atoms. They are the bulk material's, and lack a thin layer's confinement, though a monolayer's are those of the lone sheet. A crystal's have r²SCAN's shift from spin–orbit coupling, which nothing else has, and a glass's lie in the tails of its bands. Against 10 measured levels of dangling bonds at Si and SiC under SiO₂, HSE06 was 0.58 eV off on average (28% of the gap). That failed our check, as it did no better between like cases than predicting no change. On Si its +1/0 levels were on average 0.31 eV too low (28%), and its 0/−1 levels 0.13 eV too high (12%). On SiC those of a C adatom over a second-layer C, which may not be the measured centre, were 2.01 eV too high (62%). On the hollow site, which was tried afterwards, its +1/0 level was 0.43 eV too low (13%), and its 0/−1 level 0.92 eV too high (28%). Against 46 measured levels of main-group defects in bulk crystals, placed in the middle of such stacks' channels, HSE06 gave a value for 43, and was 0.13 eV off on average (7% of the gap). That missed our marks, but beat predicting no change between like cases. Against 24 measured levels of transition metals placed likewise, HSE06 was 0.18 eV off on average (13% of the gap). That passed our check. Against 9 measured levels in insulators, which are less surely assigned, HSE06 gave a value for 7, and was 0.54 eV off on average (8% of the insulator's calculated gap), mostly too low. That missed our marks, but beat predicting no change between like cases. Against 36 measured valence offsets at insulators, HSE06 was 0.73 eV off on average (36% of their size), mostly too low. That missed our marks, but beat predicting no change between like cases. HSE06's isotropic hyperfine couplings were a median of 22% from 9 measured ones. That missed our marks, but beat predicting no change between like cases."], "members": [{"member": "0%: a dangling bond on Ga, backed by three N, 0.6 Å into the GaN from interface 1, the Ga face, (0001), of GaN under Si₃N₄ (at H160), from the valence edge of GaN", "note": "In HSE06 these two charges are never the lowest together. In HSE06's charge −1 every held start rebonded, so that the defect left the site at which it was made, or spread into the glass. A level to a charge that stayed includes that rearrangement, which needn't be undone when the carrier returns.", "HSE06": 2.65, "HISS": 3.12, "TASK": 2.13, "r²SCAN": 1.97}, {"member": "25%: a dangling bond on Ga, backed by three N, 0.6 Å into the Al₀.₂₅Ga₀.₇₅N from interface 1, the metal face, (0001), of Al₀.₂₅Ga₀.₇₅N under Si₃N₄ (at H160), from the valence edge of Al₀.₂₅Ga₀.₇₅N", "note": "In HSE06 these two charges are never the lowest together. In HSE06's charge −1 every held start rebonded, so that the defect left the site at which it was made, or spread into the glass. A level to a charge that stayed includes that rearrangement, which needn't be undone when the carrier returns.", "HSE06": 2.89, "HISS": 3.38, "TASK": 2.35, "r²SCAN": 2.19}], "agreement": {"margin": 0.05, "HISS against HSE06": {"on_each_member's_sign": {"agree": 2, "disagree": 0}, "on_each_pair's_order": {"agree": 1, "disagree": 0}, "mean_difference": 0.48, "mean_absolute_difference_as_percent_of_the_mean_size": 17.3, "mean_absolute_difference_in_changes_between_members_as_percent_of_their_mean_size": 8.3}, "TASK against HSE06": {"on_each_member's_sign": {"agree": 2, "disagree": 0}, "on_each_pair's_order": {"agree": 1, "disagree": 0}, "mean_difference": -0.53, "mean_absolute_difference_as_percent_of_the_mean_size": 19.1, "mean_absolute_difference_in_changes_between_members_as_percent_of_their_mean_size": 8.3}, "r²SCAN against HSE06": {"on_each_member's_sign": {"agree": 2, "disagree": 0}, "on_each_pair's_order": {"agree": 1, "disagree": 0}, "mean_difference": -0.69, "mean_absolute_difference_as_percent_of_the_mean_size": 24.9, "mean_absolute_difference_in_changes_between_members_as_percent_of_their_mean_size": 8.3}}}, {"quantity": "the level +1/−1, in eV over the valence edge that each member names", "methods_and_checks": ["Plane-wave PAW DFT, with waves that fade out about a cutoff of 510 eV and end at 561, the one k-point (¼, ¼, ¼) and 0.01 eV of Gaussian smearing. The meta-GGA r²SCAN and the screened hybrid HSE06 each relaxed all the atoms, at a fixed lattice. Each cell is a periodic stack of 200 to 350 atoms or so, and a charge's images are corrected for in a model of layered dielectrics. Each charge has the lowest form that a search found near that site with the charge kept at the defect. Where a level lies outside the stack's gap, one of its charges is only metastable, and may lie several eV over a form that gives its carrier to the bands. A layer's band edges are calculated apart, in the same functional on a k-mesh, and lined up by the potential at its inner atoms. They are the bulk material's, and lack a thin layer's confinement, though a monolayer's are those of the lone sheet. A crystal's have r²SCAN's shift from spin–orbit coupling, which nothing else has, and a glass's lie in the tails of its bands. Against 10 measured levels of dangling bonds at Si and SiC under SiO₂, HSE06 was 0.58 eV off on average (28% of the gap). That failed our check, as it did no better between like cases than predicting no change. On Si its +1/0 levels were on average 0.31 eV too low (28%), and its 0/−1 levels 0.13 eV too high (12%). On SiC those of a C adatom over a second-layer C, which may not be the measured centre, were 2.01 eV too high (62%). On the hollow site, which was tried afterwards, its +1/0 level was 0.43 eV too low (13%), and its 0/−1 level 0.92 eV too high (28%). Against 46 measured levels of main-group defects in bulk crystals, placed in the middle of such stacks' channels, HSE06 gave a value for 43, and was 0.13 eV off on average (7% of the gap). That missed our marks, but beat predicting no change between like cases. Against 24 measured levels of transition metals placed likewise, HSE06 was 0.18 eV off on average (13% of the gap). That passed our check. Against 9 measured levels in insulators, which are less surely assigned, HSE06 gave a value for 7, and was 0.54 eV off on average (8% of the insulator's calculated gap), mostly too low. That missed our marks, but beat predicting no change between like cases. Against 36 measured valence offsets at insulators, HSE06 was 0.73 eV off on average (36% of their size), mostly too low. That missed our marks, but beat predicting no change between like cases. HSE06's isotropic hyperfine couplings were a median of 22% from 9 measured ones. That missed our marks, but beat predicting no change between like cases."], "members": [{"member": "0%: a dangling bond on Ga, backed by three N, 0.6 Å into the GaN from interface 1, the Ga face, (0001), of GaN under Si₃N₄ (at H160), from the valence edge of GaN", "note": "In HSE06's charge −1 every held start rebonded, so that the defect left the site at which it was made, or spread into the glass. A level to a charge that stayed includes that rearrangement, which needn't be undone when the carrier returns.", "HSE06": 2.44, "HISS": 2.9, "TASK": 1.99, "r²SCAN": 1.8}, {"member": "25%: a dangling bond on Ga, backed by three N, 0.6 Å into the Al₀.₂₅Ga₀.₇₅N from interface 1, the metal face, (0001), of Al₀.₂₅Ga₀.₇₅N under Si₃N₄ (at H160), from the valence edge of Al₀.₂₅Ga₀.₇₅N", "note": "In HSE06's charge −1 every held start rebonded, so that the defect left the site at which it was made, or spread into the glass. A level to a charge that stayed includes that rearrangement, which needn't be undone when the carrier returns.", "HSE06": 2.66, "HISS": 3.15, "TASK": 2.21, "r²SCAN": 2.01}], "agreement": {"margin": 0.05, "HISS against HSE06": {"on_each_member's_sign": {"agree": 2, "disagree": 0}, "on_each_pair's_order": {"agree": 1, "disagree": 0}, "mean_difference": 0.475, "mean_absolute_difference_as_percent_of_the_mean_size": 18.6, "mean_absolute_difference_in_changes_between_members_as_percent_of_their_mean_size": 13.6}, "TASK against HSE06": {"on_each_member's_sign": {"agree": 2, "disagree": 0}, "on_each_pair's_order": {"agree": 1, "disagree": 0}, "mean_difference": -0.45, "mean_absolute_difference_as_percent_of_the_mean_size": 17.6, "mean_absolute_difference_in_changes_between_members_as_percent_of_their_mean_size": 0.0}, "r²SCAN against HSE06": {"on_each_member's_sign": {"agree": 2, "disagree": 0}, "on_each_pair's_order": {"agree": 1, "disagree": 0}, "mean_difference": -0.645, "mean_absolute_difference_as_percent_of_the_mean_size": 25.3, "mean_absolute_difference_in_changes_between_members_as_percent_of_their_mean_size": 4.5}}}, {"quantity": "the level 0/−1, in eV over the valence edge that each member names", "methods_and_checks": ["Plane-wave PAW DFT, with waves that fade out about a cutoff of 510 eV and end at 561, the one k-point (¼, ¼, ¼) and 0.01 eV of Gaussian smearing. The meta-GGA r²SCAN and the screened hybrid HSE06 each relaxed all the atoms, at a fixed lattice. Each cell is a periodic stack of 200 to 350 atoms or so, and a charge's images are corrected for in a model of layered dielectrics. Each charge has the lowest form that a search found near that site with the charge kept at the defect. Where a level lies outside the stack's gap, one of its charges is only metastable, and may lie several eV over a form that gives its carrier to the bands. A layer's band edges are calculated apart, in the same functional on a k-mesh, and lined up by the potential at its inner atoms. They are the bulk material's, and lack a thin layer's confinement, though a monolayer's are those of the lone sheet. A crystal's have r²SCAN's shift from spin–orbit coupling, which nothing else has, and a glass's lie in the tails of its bands. Against 10 measured levels of dangling bonds at Si and SiC under SiO₂, HSE06 was 0.58 eV off on average (28% of the gap). That failed our check, as it did no better between like cases than predicting no change. On Si its +1/0 levels were on average 0.31 eV too low (28%), and its 0/−1 levels 0.13 eV too high (12%). On SiC those of a C adatom over a second-layer C, which may not be the measured centre, were 2.01 eV too high (62%). On the hollow site, which was tried afterwards, its +1/0 level was 0.43 eV too low (13%), and its 0/−1 level 0.92 eV too high (28%). Against 46 measured levels of main-group defects in bulk crystals, placed in the middle of such stacks' channels, HSE06 gave a value for 43, and was 0.13 eV off on average (7% of the gap). That missed our marks, but beat predicting no change between like cases. Against 24 measured levels of transition metals placed likewise, HSE06 was 0.18 eV off on average (13% of the gap). That passed our check. Against 9 measured levels in insulators, which are less surely assigned, HSE06 gave a value for 7, and was 0.54 eV off on average (8% of the insulator's calculated gap), mostly too low. That missed our marks, but beat predicting no change between like cases. Against 36 measured valence offsets at insulators, HSE06 was 0.73 eV off on average (36% of their size), mostly too low. That missed our marks, but beat predicting no change between like cases. HSE06's isotropic hyperfine couplings were a median of 22% from 9 measured ones. That missed our marks, but beat predicting no change between like cases."], "members": [{"member": "0%: a dangling bond on Ga, backed by three N, 0.6 Å into the GaN from interface 1, the Ga face, (0001), of GaN under Si₃N₄ (at H160), from the valence edge of GaN", "note": "In HSE06 these two charges are never the lowest together. In HSE06's charge −1 every held start rebonded, so that the defect left the site at which it was made, or spread into the glass. A level to a charge that stayed includes that rearrangement, which needn't be undone when the carrier returns.", "HSE06": 2.22, "HISS": 2.69, "TASK": 1.85, "r²SCAN": 1.63}, {"member": "25%: a dangling bond on Ga, backed by three N, 0.6 Å into the Al₀.₂₅Ga₀.₇₅N from interface 1, the metal face, (0001), of Al₀.₂₅Ga₀.₇₅N under Si₃N₄ (at H160), from the valence edge of Al₀.₂₅Ga₀.₇₅N", "note": "In HSE06 these two charges are never the lowest together. In HSE06's charge −1 every held start rebonded, so that the defect left the site at which it was made, or spread into the glass. A level to a charge that stayed includes that rearrangement, which needn't be undone when the carrier returns.", "HSE06": 2.43, "HISS": 2.92, "TASK": 2.07, "r²SCAN": 1.83}], "agreement": {"margin": 0.05, "HISS against HSE06": {"on_each_member's_sign": {"agree": 2, "disagree": 0}, "on_each_pair's_order": {"agree": 1, "disagree": 0}, "mean_difference": 0.48, "mean_absolute_difference_as_percent_of_the_mean_size": 20.6, "mean_absolute_difference_in_changes_between_members_as_percent_of_their_mean_size": 9.5}, "TASK against HSE06": {"on_each_member's_sign": {"agree": 2, "disagree": 0}, "on_each_pair's_order": {"agree": 1, "disagree": 0}, "mean_difference": -0.365, "mean_absolute_difference_as_percent_of_the_mean_size": 15.7, "mean_absolute_difference_in_changes_between_members_as_percent_of_their_mean_size": 4.8}, "r²SCAN against HSE06": {"on_each_member's_sign": {"agree": 2, "disagree": 0}, "on_each_pair's_order": {"agree": 1, "disagree": 0}, "mean_difference": -0.595, "mean_absolute_difference_as_percent_of_the_mean_size": 25.6, "mean_absolute_difference_in_changes_between_members_as_percent_of_their_mean_size": 4.8}}}, {"quantity": "the formation energy of charge +1, in eV, from the site with its H, with atoms exchanged with their elements and the Fermi level at the valence edge that each member names", "methods_and_checks": ["Plane-wave PAW DFT, with waves that fade out about a cutoff of 510 eV and end at 561, the one k-point (¼, ¼, ¼) and 0.01 eV of Gaussian smearing. The meta-GGA r²SCAN and the screened hybrid HSE06 each relaxed all the atoms, at a fixed lattice. Each cell is a periodic stack of 200 to 350 atoms or so, and a charge's images are corrected for in a model of layered dielectrics. Each charge has the lowest form that a search found near that site with the charge kept at the defect. Where a level lies outside the stack's gap, one of its charges is only metastable, and may lie several eV over a form that gives its carrier to the bands. A layer's band edges are calculated apart, in the same functional on a k-mesh, and lined up by the potential at its inner atoms. They are the bulk material's, and lack a thin layer's confinement, though a monolayer's are those of the lone sheet. A crystal's have r²SCAN's shift from spin–orbit coupling, which nothing else has, and a glass's lie in the tails of its bands. Against 10 measured levels of dangling bonds at Si and SiC under SiO₂, HSE06 was 0.58 eV off on average (28% of the gap). That failed our check, as it did no better between like cases than predicting no change. On Si its +1/0 levels were on average 0.31 eV too low (28%), and its 0/−1 levels 0.13 eV too high (12%). On SiC those of a C adatom over a second-layer C, which may not be the measured centre, were 2.01 eV too high (62%). On the hollow site, which was tried afterwards, its +1/0 level was 0.43 eV too low (13%), and its 0/−1 level 0.92 eV too high (28%). Against 46 measured levels of main-group defects in bulk crystals, placed in the middle of such stacks' channels, HSE06 gave a value for 43, and was 0.13 eV off on average (7% of the gap). That missed our marks, but beat predicting no change between like cases. Against 24 measured levels of transition metals placed likewise, HSE06 was 0.18 eV off on average (13% of the gap). That passed our check. Against 9 measured levels in insulators, which are less surely assigned, HSE06 gave a value for 7, and was 0.54 eV off on average (8% of the insulator's calculated gap), mostly too low. That missed our marks, but beat predicting no change between like cases. Against 36 measured valence offsets at insulators, HSE06 was 0.73 eV off on average (36% of their size), mostly too low. That missed our marks, but beat predicting no change between like cases. HSE06's isotropic hyperfine couplings were a median of 22% from 9 measured ones. That missed our marks, but beat predicting no change between like cases."], "members": [{"member": "0%: a dangling bond on Ga, backed by three N, 0.6 Å into the GaN from interface 1, the Ga face, (0001), of GaN under Si₃N₄ (at H160), from the valence edge of GaN", "note": "In HSE06's charge −1 every held start rebonded, so that the defect left the site at which it was made, or spread into the glass. A level to a charge that stayed includes that rearrangement, which needn't be undone when the carrier returns.", "HSE06": -1.43, "HISS": -1.81, "r²SCAN": -0.76}, {"member": "25%: a dangling bond on Ga, backed by three N, 0.6 Å into the Al₀.₂₅Ga₀.₇₅N from interface 1, the metal face, (0001), of Al₀.₂₅Ga₀.₇₅N under Si₃N₄ (at H160), from the valence edge of Al₀.₂₅Ga₀.₇₅N", "note": "In HSE06's charge −1 every held start rebonded, so that the defect left the site at which it was made, or spread into the glass. A level to a charge that stayed includes that rearrangement, which needn't be undone when the carrier returns.", "HSE06": -1.67, "HISS": -2.06, "r²SCAN": -0.98}], "agreement": {"margin": 0.05, "all methods": {"on_each_member's_sign": {"agree": 2, "disagree": 0}, "on_each_pair's_order": {"agree": 1, "disagree": 0}}, "HISS against HSE06": {"on_each_member's_sign": {"agree": 2, "disagree": 0}, "on_each_pair's_order": {"agree": 1, "disagree": 0}, "mean_difference": -0.385, "mean_absolute_difference_as_percent_of_the_mean_size": 24.8, "mean_absolute_difference_in_changes_between_members_as_percent_of_their_mean_size": 4.2}, "r²SCAN against HSE06": {"on_each_member's_sign": {"agree": 2, "disagree": 0}, "on_each_pair's_order": {"agree": 1, "disagree": 0}, "mean_difference": 0.68, "mean_absolute_difference_as_percent_of_the_mean_size": 43.9, "mean_absolute_difference_in_changes_between_members_as_percent_of_their_mean_size": 8.3}}}, {"quantity": "the formation energy of charge 0, in eV, from the site with its H, with atoms exchanged with their elements", "methods_and_checks": ["Plane-wave PAW DFT, with waves that fade out about a cutoff of 510 eV and end at 561, the one k-point (¼, ¼, ¼) and 0.01 eV of Gaussian smearing. The meta-GGA r²SCAN and the screened hybrid HSE06 each relaxed all the atoms, at a fixed lattice. Each cell is a periodic stack of 200 to 350 atoms or so, and a charge's images are corrected for in a model of layered dielectrics. Each charge has the lowest form that a search found near that site with the charge kept at the defect. Where a level lies outside the stack's gap, one of its charges is only metastable, and may lie several eV over a form that gives its carrier to the bands. A layer's band edges are calculated apart, in the same functional on a k-mesh, and lined up by the potential at its inner atoms. They are the bulk material's, and lack a thin layer's confinement, though a monolayer's are those of the lone sheet. A crystal's have r²SCAN's shift from spin–orbit coupling, which nothing else has, and a glass's lie in the tails of its bands. Against 10 measured levels of dangling bonds at Si and SiC under SiO₂, HSE06 was 0.58 eV off on average (28% of the gap). That failed our check, as it did no better between like cases than predicting no change. On Si its +1/0 levels were on average 0.31 eV too low (28%), and its 0/−1 levels 0.13 eV too high (12%). On SiC those of a C adatom over a second-layer C, which may not be the measured centre, were 2.01 eV too high (62%). On the hollow site, which was tried afterwards, its +1/0 level was 0.43 eV too low (13%), and its 0/−1 level 0.92 eV too high (28%). Against 46 measured levels of main-group defects in bulk crystals, placed in the middle of such stacks' channels, HSE06 gave a value for 43, and was 0.13 eV off on average (7% of the gap). That missed our marks, but beat predicting no change between like cases. Against 24 measured levels of transition metals placed likewise, HSE06 was 0.18 eV off on average (13% of the gap). That passed our check. Against 9 measured levels in insulators, which are less surely assigned, HSE06 gave a value for 7, and was 0.54 eV off on average (8% of the insulator's calculated gap), mostly too low. That missed our marks, but beat predicting no change between like cases. Against 36 measured valence offsets at insulators, HSE06 was 0.73 eV off on average (36% of their size), mostly too low. That missed our marks, but beat predicting no change between like cases. HSE06's isotropic hyperfine couplings were a median of 22% from 9 measured ones. That missed our marks, but beat predicting no change between like cases."], "members": [{"member": "0%: a dangling bond on Ga, backed by three N, 0.6 Å into the GaN from interface 1, the Ga face, (0001), of GaN under Si₃N₄ (at H160), from the valence edge of GaN", "note": "In HSE06's charge −1 every held start rebonded, so that the defect left the site at which it was made, or spread into the glass. A level to a charge that stayed includes that rearrangement, which needn't be undone when the carrier returns.", "HSE06": 1.22, "HISS": 1.31, "r²SCAN": 1.2}, {"member": "25%: a dangling bond on Ga, backed by three N, 0.6 Å into the Al₀.₂₅Ga₀.₇₅N from interface 1, the metal face, (0001), of Al₀.₂₅Ga₀.₇₅N under Si₃N₄ (at H160), from the valence edge of Al₀.₂₅Ga₀.₇₅N", "note": "In HSE06's charge −1 every held start rebonded, so that the defect left the site at which it was made, or spread into the glass. A level to a charge that stayed includes that rearrangement, which needn't be undone when the carrier returns.", "HSE06": 1.22, "HISS": 1.31, "r²SCAN": 1.21}], "agreement": {"margin": 0.05, "all methods": {"on_each_member's_sign": {"agree": 2, "disagree": 0}, "on_each_pair's_order": {"agree": 0, "disagree": 0, "too_close_to_tell": 1}}, "HISS against HSE06": {"on_each_member's_sign": {"agree": 2, "disagree": 0}, "on_each_pair's_order": {"agree": 0, "disagree": 0, "too_close_to_tell": 1}, "mean_difference": 0.09, "mean_absolute_difference_as_percent_of_the_mean_size": 7.4, "mean_absolute_difference_in_changes_between_members_as_percent_of_their_mean_size": null}, "r²SCAN against HSE06": {"on_each_member's_sign": {"agree": 2, "disagree": 0}, "on_each_pair's_order": {"agree": 0, "disagree": 0, "too_close_to_tell": 1}, "mean_difference": -0.015, "mean_absolute_difference_as_percent_of_the_mean_size": 1.2, "mean_absolute_difference_in_changes_between_members_as_percent_of_their_mean_size": null}}}, {"quantity": "the formation energy of charge −1, in eV, from the site with its H, with atoms exchanged with their elements and the Fermi level at the valence edge that each member names", "methods_and_checks": ["Plane-wave PAW DFT, with waves that fade out about a cutoff of 510 eV and end at 561, the one k-point (¼, ¼, ¼) and 0.01 eV of Gaussian smearing. The meta-GGA r²SCAN and the screened hybrid HSE06 each relaxed all the atoms, at a fixed lattice. Each cell is a periodic stack of 200 to 350 atoms or so, and a charge's images are corrected for in a model of layered dielectrics. Each charge has the lowest form that a search found near that site with the charge kept at the defect. Where a level lies outside the stack's gap, one of its charges is only metastable, and may lie several eV over a form that gives its carrier to the bands. A layer's band edges are calculated apart, in the same functional on a k-mesh, and lined up by the potential at its inner atoms. They are the bulk material's, and lack a thin layer's confinement, though a monolayer's are those of the lone sheet. A crystal's have r²SCAN's shift from spin–orbit coupling, which nothing else has, and a glass's lie in the tails of its bands. Against 10 measured levels of dangling bonds at Si and SiC under SiO₂, HSE06 was 0.58 eV off on average (28% of the gap). That failed our check, as it did no better between like cases than predicting no change. On Si its +1/0 levels were on average 0.31 eV too low (28%), and its 0/−1 levels 0.13 eV too high (12%). On SiC those of a C adatom over a second-layer C, which may not be the measured centre, were 2.01 eV too high (62%). On the hollow site, which was tried afterwards, its +1/0 level was 0.43 eV too low (13%), and its 0/−1 level 0.92 eV too high (28%). Against 46 measured levels of main-group defects in bulk crystals, placed in the middle of such stacks' channels, HSE06 gave a value for 43, and was 0.13 eV off on average (7% of the gap). That missed our marks, but beat predicting no change between like cases. Against 24 measured levels of transition metals placed likewise, HSE06 was 0.18 eV off on average (13% of the gap). That passed our check. Against 9 measured levels in insulators, which are less surely assigned, HSE06 gave a value for 7, and was 0.54 eV off on average (8% of the insulator's calculated gap), mostly too low. That missed our marks, but beat predicting no change between like cases. Against 36 measured valence offsets at insulators, HSE06 was 0.73 eV off on average (36% of their size), mostly too low. That missed our marks, but beat predicting no change between like cases. HSE06's isotropic hyperfine couplings were a median of 22% from 9 measured ones. That missed our marks, but beat predicting no change between like cases."], "members": [{"member": "0%: a dangling bond on Ga, backed by three N, 0.6 Å into the GaN from interface 1, the Ga face, (0001), of GaN under Si₃N₄ (at H160), from the valence edge of GaN", "note": "In HSE06's charge −1 every held start rebonded, so that the defect left the site at which it was made, or spread into the glass. A level to a charge that stayed includes that rearrangement, which needn't be undone when the carrier returns.", "HSE06": 3.44, "HISS": 4.0, "r²SCAN": 2.83}, {"member": "25%: a dangling bond on Ga, backed by three N, 0.6 Å into the Al₀.₂₅Ga₀.₇₅N from interface 1, the metal face, (0001), of Al₀.₂₅Ga₀.₇₅N under Si₃N₄ (at H160), from the valence edge of Al₀.₂₅Ga₀.₇₅N", "note": "In HSE06's charge −1 every held start rebonded, so that the defect left the site at which it was made, or spread into the glass. A level to a charge that stayed includes that rearrangement, which needn't be undone when the carrier returns.", "HSE06": 3.65, "HISS": 4.23, "r²SCAN": 3.04}], "agreement": {"margin": 0.05, "all methods": {"on_each_member's_sign": {"agree": 2, "disagree": 0}, "on_each_pair's_order": {"agree": 1, "disagree": 0}}, "HISS against HSE06": {"on_each_member's_sign": {"agree": 2, "disagree": 0}, "on_each_pair's_order": {"agree": 1, "disagree": 0}, "mean_difference": 0.57, "mean_absolute_difference_as_percent_of_the_mean_size": 16.1, "mean_absolute_difference_in_changes_between_members_as_percent_of_their_mean_size": 9.5}, "r²SCAN against HSE06": {"on_each_member's_sign": {"agree": 2, "disagree": 0}, "on_each_pair's_order": {"agree": 1, "disagree": 0}, "mean_difference": -0.61, "mean_absolute_difference_as_percent_of_the_mean_size": 17.2, "mean_absolute_difference_in_changes_between_members_as_percent_of_their_mean_size": 0.0}}}]}